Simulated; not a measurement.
{"formula": "PbO", "space_group": "P4/nmm", "property": "barrier to an ion's migration", "of": {"ion": "O", "charge": -2, "mechanism": "vacancy", "path": "the easiest"}, "method": {"name": "r²SCAN+rVV10 in a supercell, on paths from nudged elastic bands in the learned potential PET-MAD", "program": "The DFT code, with UPET 0.3.1 and ASE 3.30 for the paths", "known_error": "For doubly charged ions in crystals without moments we have compared only four barriers with measurements, which plain r²SCAN missed by 0.1 to 0.3 eV, three of them too low."}, "notes": ["The barrier is the least energy, above the lowest form of one isolated vacancy, at which the hops that were found join into an endless path. The energy to make the vacancy, its binding to other defects, and zero-point motion are left out.", "The supercell has 64 atoms and repeats every 11.3 Å, with the crystal's lattice held. The vacancy is made by removing O²⁻, against a uniform background charge, so no polaron goes with it.", "The potential's own values come from structures that the learned potential PET-MAD relaxed and DFT didn't. The potential was trained on r²SCAN, and has no notion of charge.", "The search follows a limited number of forms and hops, and can miss a lower path.", "Fixed settings of the search for hops, unless a run says otherwise: BFGS relaxes the defect's forms to 0.015 eV/Å or for 150 steps, whichever comes first. A band starts with 5 to 9 images between its ends, and has springs of 1 eV/Å² and the improved tangent. FIRE moves it to 0.3 eV/Å or for 25 steps, and then, with its top image climbing and looser limits for the others, to 0.04 eV/Å or for 80 steps. A band that passes a resting place is split there. A top image that hasn't settled is then moved on its own, by BFGS. A hop is given up if its ends relax to other places, if over 0.12 eV/Å is left on its top image, or if an atom jumps over 2.2 Å between images. In a larger cell BFGS relaxes each form and saddle to 0.01 eV/Å or for 110 steps, with a saddle kept from moving along its band. Any band still running 120 minutes into the search is stopped, and so is any relaxation at 180 minutes.", "Fixed settings of DFT's correction of a hop: it takes up to 10 quasi-Newton steps, which start from the potential's force constants and move no atom over 0.2 Å. They end once the next is predicted to change the energy by under 0.02 eV, or 0.06 after the last that is allowed, and that change is added. A saddle whose first forces reach 0.15 eV/Å (rms) is also tested by a step off it, if any step is left.", "The values leave out spin–orbit coupling.", "The remaining notes are on the crystal's structure and ground state.", "The gap in r²SCAN+rVV10 is typically 20 to 30% too narrow, by our tests."], "caution": "Some of these results are doubtful; see the notes after them.", "values": {"barrier_eV": 0.44, "path_crosses_the_crystal": "in the ab plane", "hops_calculated_in_DFT": [{"between": "two O sites", "length_Å": 2.81, "direction": "along ⟨110⟩", "saddle_above_the_lowest_form_eV": 0.44}], "neighbours_of_the_moving_ion": {"at_the_limiting_saddle": "2 Pb at 2.11 Å and 4 O at 3.11 Å", "nearest_other_atom_there": "Pb at 3.43 Å", "nearest_Pb_there_had_they_not_moved": "1.84 Å", "nearest_Pb_when_it_is_on_its_lattice_site": "4 at 2.32 Å"}, "by_the_learned_potential_alone": {"barrier_without_size_correction_eV": 0.45, "energies_along_the_limiting_hop_without_size_correction_eV": [0.0, 0.11, 0.33, 0.45, 0.33, 0.11, 0.0], "limiting_hop_bows_by_Å": 0.0}}, "structure": {"origin_choice": 2, "cell": {"a": 3.979, "c": 5.012}, "sites": [["Pb", "2c", 0.25, 0.25, 0.2363], ["O", "2a", 0.75, 0.25, 0]], "relaxed_in": "r²SCAN+rVV10", "starting_structure": "a measured one from the Crystallography Open Database"}, "ground_state": {"method": "r²SCAN+rVV10", "program": "dft", "energy_above_hull_meV_per_atom": 0, "magnetic_order": "none"}, "notes_on_the_results": {"notes": ["The barrier isn't corrected for the strain between the defect and its periodic copies, which is often worth 0.1 eV. The potential's correction, from a cell of 320 atoms (20.1 Å), wasn't applied, since its energies, on structures that it relaxed and DFT didn't, shift there against each other by up to 0.09 eV, which for an anion's vacancy may come from a change of its charge in the potential, and not from strain. By a sum over point charges, the charge's interaction with its copies makes the barrier too high by about 0.4 eV divided by the static permittivity, which wasn't calculated.", "On the potential's vacancy and saddle, r²SCAN+rVV10 found forces of 0.08 eV/Å (rms). Relaxing them in r²SCAN+rVV10 moved atoms by up to 0.05 Å. That took 1 step for the vacancy and 1 step for the saddle.", "Joining hops into one network in all three directions takes 1.72 eV, by a calculation that rests partly on structures which only the potential relaxed.", "To the potential this lattice is squeezed, with a mean pressure of 1.8 GPa, which can shift its own values.", "In the supercell the potential has 0.45 eV for the saddle that limits its own easiest path, and on the same structures, with no atom moved, a second potential, PET-OMat, has 0.49 eV."]}, "run_times": {"this_property": ["The learned potential PET-MAD, relaxations and nudged elastic bands for a vacancy's hops (63 atoms, at least 4 paths, minima and saddles relaxed again with 319 atoms): 5.3 min on 16 vCPUs (AMD EPYC).", "The learned potential PET-MAD, finite-difference Hessian to precondition DFT's steps, 2 runs (63 atoms): 52 s each on 4 vCPUs (AMD EPYC).", "r²SCAN+rVV10 single point, 4 runs (63 atoms, 1 k-point, charged cell): 25 to 32 s each on 4 vCPUs (AMD EPYC), summing to 1.9 min.", "Together these used 99 vCPU-minutes."]}}